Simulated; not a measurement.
{"material": "amorphous Co₆₃B₂₂Zr₁₅", "nominal_atomic_percent": {"B": 22.0, "Co": 63.0, "Zr": 15.0}, "how_its_cells_were_made": "The learned potential PET-OMat-S 1.0 cooled 4 melts of about 100 atoms (starting temperature 3100 to 3400 K) at 85 to 93 K/ps, with its pressure corrected to DFT's, to 45% of their starting temperature, and then to 300 K in a few ps. VASP, in r²SCAN at one k-point, with collinear spin from a ferromagnetic start, then relaxed each glass's atoms and volume at 0 K. So fast a quench leaves more disorder than a real glass has, and the composition may really crystallise or unmix.", "cell": "Number 2 of 4. One cell's values scatter about the glass's.", "atoms_in_the_cell": {"B": 22, "Co": 64, "Zr": 15}, "structure": {"method": "A learned potential's quench, relaxed in r²SCAN by VASP.", "cubic_cell_side_angstrom": 10.44, "positions_angstrom": {"B": [[9.94, 5.5, 9.81], [5.77, 9.51, 5.73], [2.0, 7.0, 0.4], [8.1, 1.83, 3.46], [1.18, 7.14, 5.15], [5.78, 4.1, 2.57], [4.25, 8.82, 0.13], [5.59, 5.74, 6.51], [2.96, 0.17, 4.35], [3.09, 1.1, 2.54], [9.68, 8.58, 1.96], [4.49, 6.19, 7.85], [7.56, 7.52, 7.85], [4.55, 3.75, 3.84], [8.68, 7.1, 2.12], [4.46, 9.73, 6.93], [6.9, 9.55, 2.91], [6.03, 3.6, 9.08], [0.15, 9.51, 3.16], [1.27, 4.26, 6.53], [0.26, 1.98, 1.62], [3.04, 1.05, 9.35]], "Co": [[4.5, 1.62, 7.89], [6.35, 0.11, 7.39], [0.68, 6.17, 6.75], [9.54, 7.49, 5.55], [0.05, 2.36, 7.05], [0.1, 3.84, 0.61], [0.04, 7.27, 3.43], [6.59, 5.47, 8.29], [7.71, 9.31, 8.87], [8.69, 7.23, 9.66], [8.73, 2.61, 1.22], [1.26, 0.94, 3.63], [0.4, 4.36, 8.38], [4.79, 0.92, 5.68], [5.96, 10.11, 10.13], [3.88, 9.09, 5.16], [4.89, 0.31, 3.38], [4.16, 9.8, 8.81], [1.8, 5.98, 2.16], [4.66, 2.29, 10.07], [1.16, 2.83, 5.08], [2.7, 7.26, 3.81], [7.71, 8.9, 6.21], [4.51, 4.18, 7.99], [1.34, 8.37, 1.85], [0.93, 5.21, 4.41], [5.43, 9.01, 1.72], [3.47, 7.17, 9.45], [0.81, 6.93, 9.04], [8.51, 8.75, 3.63], [5.54, 7.86, 7.16], [9.81, 5.04, 2.6], [3.77, 7.35, 1.52], [8.45, 0.55, 10.27], [9.32, 0.43, 2.23], [4.18, 5.44, 2.82], [6.46, 5.98, 1.99], [7.41, 6.46, 6.1], [8.24, 2.28, 5.38], [9.04, 6.03, 7.81], [9.94, 2.74, 3.37], [8.1, 6.26, 3.88], [2.53, 5.34, 8.01], [3.13, 9.39, 2.71], [10.34, 6.76, 0.89], [6.58, 3.75, 0.62], [6.78, 1.66, 9.14], [1.31, 0.25, 1.47], [2.97, 2.99, 6.59], [1.38, 9.1, 4.72], [7.74, 3.87, 3.05], [7.02, 0.2, 4.53], [6.07, 2.38, 3.99], [3.42, 2.19, 4.39], [1.74, 5.1, 10.26], [3.87, 0.3, 0.78], [6.12, 4.99, 4.53], [9.93, 9.17, 0.05], [8.54, 1.09, 7.54], [8.34, 5.37, 0.78], [2.36, 2.18, 0.58], [7.77, 8.83, 1.2], [4.4, 2.65, 2.07], [2.46, 3.01, 8.84]], "Zr": [[0.3, 1.47, 9.5], [2.04, 3.57, 2.65], [9.25, 4.49, 5.6], [3.41, 5.3, 5.41], [2.18, 0.52, 6.8], [9.67, 0.27, 5.13], [2.66, 7.89, 7.05], [6.23, 3.15, 6.53], [8.46, 3.62, 9.02], [6.55, 1.25, 1.6], [6.08, 7.3, 10.0], [1.94, 9.27, 9.81], [10.02, 8.89, 7.73], [4.2, 4.76, 0.22], [5.69, 7.64, 4.07]]}}, "density": {"method": "The volume that VASP's r²SCAN gave after the learned potential's quench.", "known_error": "Against 31 measured amorphous metals it was 3% high on average, and its root-mean-square error in a change was 9%.", "g_per_cm3": 7.85}}